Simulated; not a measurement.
{"material": "amorphous Si₀.₈Hf₀.₂O₂ on Si", "family": "amorphous insulators on silicon, germanium and other cubic channels", "design": {"channel": "Si", "host": "Si", "guest": "Hf", "share": 0.2, "nitrogen": 0}, "what": "one cell of amorphous Si₀.₈Hf₀.₂O₂", "formula": "Hf7O70Si28", "method": "Quenched from the melt with the learned potential PET-MAD, which also gave the vibrations, and relaxed with its cell in r²SCAN (our DFT code). The gap with vibrations is from one snapshot, so its difference from the gap at rest is noisy. A gap is at Γ. It passes over one filled level for every 20 anions, and up to as many empty ones that are spread over fewer than ten atoms. The optical permittivity is from r²SCAN in VASP.", "check_against_measurements": {"summary": "This method failed its check, against internal photoemission from one group on 12 channels and photoemission from seven groups on silicon. Between channels, a change in the insulator's conduction edge over the channel's valence edge was 0.68 eV off (root mean square), where 0.5 was allowed and predicting no change gives 0.70. A change of insulator was 0.69 eV off for electrons, against 0.64, and 0.87 for holes, against 0.92. Without silica, both were about twice as far off as predicting no change. Against internal photoemission, the conduction edges of insulators other than silica lay 0.5 eV too low on silicon, on average, and 0.5 eV too high on germanium. Barriers for holes were 0.7 eV too high on average, and Al₂O₃'s and HfO₂'s on silicon 0.9 to 2.3 eV too high. Nine of the alloy channels weren't compared, SiGe among them. The channel's gap, which the barrier for electrons subtracts, is unchecked, as are the density, the permittivity and the bonds.", "properties": {}}, "caveats": ["By our own rule, a cell is partly crystallised if its cations' strongest Bragg peak is over half a perfect crystal's. Glassy ones have 0.15 to 0.4 of it, and some lie between.", "The hybrid's gaps of these glasses can miss those of real films by about 2 eV either way. Silica's is 9.9 eV against a measured 8.9 (Afanas'ev and Stesmans, 2000)."], "quench_ps": 13.8, "partly_crystallised": false, "density_g_cm3": 3.326, "optical_permittivity_zz": 2.377, "gap_ev": {"r2scan": 5.745, "hse06": 6.846, "dielectric_dependent_pbe0": 9.33, "dielectric_dependent_pbe0_with_vibrations": 8.99}, "cations": {"Hf": {"anions_around": 5.0, "median_bond_angstrom": 1.976}, "Si": {"anions_around": 4.0, "median_bond_angstrom": 1.619}}, "largest_force_left_ev_angstrom": 0.03, "structure_from_learned_potential": {"lattice_angstrom": [[11.67, 0.0, 0.0], [0.0, 11.67, 0.0], [0.0, 0.0, 11.67]], "sites_fractional": [["Hf", 0.8837, 0.8124, 0.1305], ["O", 0.3497, 0.9106, 0.4691], ["O", 0.3861, 0.2507, 0.8525], ["Si", 0.5841, 0.1317, 0.3166], ["O", 0.4771, 0.0333, 0.0309], ["O", 0.2424, 0.253, 0.6697], ["O", 0.0383, 0.4794, 0.2581], ["O", 0.7079, 0.3226, 0.126], ["O", 0.2099, 0.888, 0.0606], ["O", 0.0665, 0.0592, 0.0206], ["O", 0.5997, 0.5168, 0.1562], ["O", 0.4947, 0.1748, 0.2159], ["O", 0.7668, 0.4871, 0.9915], ["O", 0.558, 0.9978, 0.3222], ["Si", 0.2477, 0.8926, 0.1931], ["Hf", 0.4483, 0.8746, 0.3397], ["Si", 0.493, 0.5879, 0.1003], ["O", 0.4631, 0.2879, 0.6396], ["Hf", 0.6464, 0.4047, 0.651], ["Si", 0.9944, 0.0359, 0.4459], ["O", 0.2813, 0.9441, 0.6823], ["Si", 0.9487, 0.0399, 0.6866], ["Si", 0.3917, 0.9447, 0.5968], ["O", 0.3502, 0.5467, 0.5812], ["O", 0.6339, 0.0814, 0.8491], ["O", 0.8559, 0.1005, 0.7709], ["O", 0.168, 0.2668, 0.9383], ["Si", 0.3125, 0.5648, 0.293], ["O", 0.1218, 0.7159, 0.5414], ["O", 0.1305, 0.9021, 0.8534], ["O", 0.498, 0.8591, 0.6281], ["O", 0.9739, 0.8974, 0.4473], ["Si", 0.5846, 0.7756, 0.5543], ["Si", 0.6359, 0.76, 0.9969], ["O", 0.3474, 0.8022, 0.2257], ["Si", 0.6037, 0.028, 0.9749], ["O", 0.561, 0.1963, 0.4398], ["O", 0.3235, 0.1823, 0.0623], ["O", 0.3753, 0.578, 0.1687], ["Si", 0.9174, 0.522, 0.6958], ["Hf", 0.0747, 0.7449, 0.3748], ["O", 0.8281, 0.9521, 0.2046], ["Hf", 0.1847, 0.2196, 0.513], ["Si", 0.1915, 0.9979, 0.7741], ["Si", 0.9502, 0.5552, 0.1867], ["Si", 0.8368, 0.0846, 0.2431], ["O", 0.1093, 0.3345, 0.4202], ["Si", 0.7592, 0.2149, 0.0572], ["O", 0.9472, 0.3469, 0.0073], ["O", 0.2053, 0.6459, 0.3246], ["Si", 0.3534, 0.3076, 0.7305], ["Si", 0.0996, 0.9289, 0.9864], ["Si", 0.3196, 0.565, 0.7154], ["Si", 0.4542, 0.1951, 0.5295], ["O", 0.9399, 0.0962, 0.333], ["O", 0.5543, 0.4425, 0.5118], ["O", 0.721, 0.1437, 0.2923], ["O", 0.9298, 0.905, 0.6839], ["O", 0.6971, 0.2526, 0.7079], ["O", 0.1364, 0.8778, 0.2742], ["O", 0.7589, 0.7342, 0.0554], ["O", 0.5796, 0.4859, 0.7776], ["O", 0.0372, 0.494, 0.6259], ["O", 0.968, 0.6912, 0.2232], ["O", 0.4218, 0.5795, 0.3805], ["O", 0.0848, 0.069, 0.715], ["O", 0.3263, 0.4375, 0.7667], ["O", 0.1189, 0.2784, 0.2007], ["Si", 0.7385, 0.1665, 0.8067], ["O", 0.7175, 0.7956, 0.5846], ["O", 0.6372, 0.895, 0.9702], ["O", 0.7988, 0.4838, 0.6408], ["O", 0.8202, 0.5087, 0.2078], ["O", 0.1265, 0.0728, 0.4579], ["O", 0.3402, 0.2202, 0.4557], ["O", 0.9883, 0.8508, 0.0129], ["O", 0.9254, 0.6861, 0.4412], ["O", 0.6802, 0.1008, 0.0655], ["O", 0.6146, 0.6891, 0.8789], ["O", 0.7733, 0.2387, 0.9221], ["O", 0.5366, 0.7213, 0.0874], ["O", 0.9525, 0.6647, 0.687], ["O", 0.5639, 0.7856, 0.4179], ["Si", 0.2848, 0.1943, 0.9291], ["Si", 0.0895, 0.6264, 0.6381], ["O", 0.4447, 0.0733, 0.5947], ["O", 0.3307, 0.0122, 0.2122], ["O", 0.4762, 0.5372, 0.9722], ["O", 0.8737, 0.1678, 0.1303], ["Si", 0.9035, 0.4699, 0.9637], ["O", 0.9703, 0.5611, 0.0477], ["Si", 0.4694, 0.5519, 0.5075], ["Si", 0.1323, 0.3817, 0.292], ["Si", 0.5221, 0.588, 0.8514], ["Hf", 0.8841, 0.7882, 0.5669], ["O", 0.263, 0.0736, 0.8647], ["O", 0.2605, 0.4352, 0.2907], ["O", 0.5481, 0.644, 0.5778], ["O", 0.9295, 0.0922, 0.5576], ["Hf", 0.0547, 0.2257, 0.0564], ["O", 0.9253, 0.4899, 0.8295], ["O", 0.4124, 0.6416, 0.7838], ["Si", 0.4085, 0.1007, 0.1336], ["Si", 0.7207, 0.4613, 0.1215], ["O", 0.1932, 0.6203, 0.7294]]}, "structure_after_r2scan": {"lattice_angstrom": [[11.238, 0.08, 0.072], [0.08, 11.953, -0.433], [0.072, -0.433, 11.744]], "sites_fractional": [["Hf", 0.9165, 0.8204, 0.135], ["O", 0.3542, 0.9154, 0.4481], ["O", 0.3846, 0.2635, 0.8477], ["Si", 0.5768, 0.1271, 0.3161], ["O", 0.4689, 0.0142, 0.0427], ["O", 0.2282, 0.2698, 0.6706], ["O", 0.0443, 0.483, 0.2594], ["O", 0.7064, 0.3273, 0.1375], ["O", 0.2128, 0.8867, 0.0407], ["O", 0.0674, 0.0565, 0.0084], ["O", 0.5987, 0.5223, 0.1592], ["O", 0.4789, 0.168, 0.2249], ["O", 0.7669, 0.479, 0.9945], ["O", 0.5577, 0.9941, 0.312], ["Si", 0.231, 0.9012, 0.1767], ["Hf", 0.4581, 0.8649, 0.3211], ["Si", 0.4963, 0.5993, 0.1081], ["O", 0.4575, 0.2937, 0.6399], ["Hf", 0.6469, 0.387, 0.6614], ["Si", 0.9911, 0.0343, 0.4513], ["O", 0.2729, 0.9443, 0.6595], ["Si", 0.9423, 0.0378, 0.69], ["Si", 0.3896, 0.9503, 0.579], ["O", 0.3567, 0.5447, 0.5882], ["O", 0.6216, 0.0673, 0.8612], ["O", 0.8449, 0.0931, 0.7793], ["O", 0.1654, 0.2603, 0.9332], ["Si", 0.3209, 0.561, 0.3027], ["O", 0.0984, 0.7197, 0.5511], ["O", 0.1375, 0.9048, 0.8353], ["O", 0.4978, 0.8671, 0.6104], ["O", 0.9845, 0.8974, 0.449], ["Si", 0.5867, 0.7756, 0.5405], ["Si", 0.6531, 0.762, 0.0148], ["O", 0.3323, 0.8171, 0.2149], ["Si", 0.6007, 0.018, 0.986], ["O", 0.5587, 0.1903, 0.4438], ["O", 0.3331, 0.185, 0.051], ["O", 0.3771, 0.5926, 0.1813], ["Si", 0.9223, 0.5118, 0.6998], ["Hf", 0.0743, 0.7487, 0.3704], ["O", 0.8353, 0.9579, 0.1959], ["Hf", 0.172, 0.2338, 0.5129], ["Si", 0.1927, 0.0017, 0.7631], ["Si", 0.9582, 0.5544, 0.1849], ["Si", 0.8393, 0.087, 0.2432], ["O", 0.1066, 0.3407, 0.4129], ["Si", 0.7511, 0.2134, 0.0683], ["O", 0.9442, 0.3359, 0.9979], ["O", 0.2183, 0.6504, 0.3453], ["Si", 0.344, 0.3203, 0.7336], ["Si", 0.101, 0.9275, 0.9681], ["Si", 0.3237, 0.572, 0.7218], ["Si", 0.4468, 0.1953, 0.5316], ["O", 0.9375, 0.0932, 0.3417], ["O", 0.5675, 0.4398, 0.525], ["O", 0.7172, 0.146, 0.2925], ["O", 0.934, 0.9048, 0.6831], ["O", 0.679, 0.2382, 0.7242], ["O", 0.1038, 0.873, 0.2399], ["O", 0.7796, 0.7391, 0.0725], ["O", 0.5871, 0.4877, 0.7835], ["O", 0.0497, 0.4937, 0.6274], ["O", 0.9854, 0.6872, 0.2168], ["O", 0.4352, 0.5606, 0.3862], ["O", 0.0793, 0.0748, 0.721], ["O", 0.322, 0.4505, 0.7731], ["O", 0.1212, 0.2795, 0.1931], ["Si", 0.7215, 0.1564, 0.8187], ["O", 0.7226, 0.7995, 0.5739], ["O", 0.6501, 0.8914, 0.9852], ["O", 0.8075, 0.4549, 0.6451], ["O", 0.8241, 0.5134, 0.209], ["O", 0.1239, 0.0815, 0.4663], ["O", 0.3324, 0.2226, 0.4569], ["O", 0.989, 0.8495, 0.9937], ["O", 0.9219, 0.6919, 0.4237], ["O", 0.6701, 0.1032, 0.0757], ["O", 0.6301, 0.6862, 0.8964], ["O", 0.757, 0.2313, 0.9345], ["O", 0.5481, 0.7287, 0.1064], ["O", 0.9401, 0.6539, 0.6909], ["O", 0.5666, 0.7752, 0.4042], ["Si", 0.2906, 0.1951, 0.9205], ["Si", 0.0871, 0.6286, 0.6427], ["O", 0.4356, 0.0789, 0.5913], ["O", 0.2941, 0.0274, 0.2005], ["O", 0.4739, 0.5527, 0.978], ["O", 0.8737, 0.1692, 0.1356], ["Si", 0.9083, 0.4587, 0.962], ["O", 0.9832, 0.5446, 0.0474], ["Si", 0.4807, 0.5465, 0.5137], ["Si", 0.1354, 0.3828, 0.2879], ["Si", 0.5304, 0.5931, 0.8608], ["Hf", 0.8943, 0.7816, 0.5692], ["O", 0.2779, 0.0756, 0.8479], ["O", 0.2674, 0.4356, 0.2869], ["O", 0.5536, 0.651, 0.5721], ["O", 0.9158, 0.0842, 0.5645], ["Hf", 0.0522, 0.2207, 0.0506], ["O", 0.9344, 0.4831, 0.8309], ["O", 0.4218, 0.6465, 0.7908], ["Si", 0.393, 0.0988, 0.1334], ["Si", 0.7223, 0.461, 0.125], ["O", 0.195, 0.6353, 0.7315]]}, "run_times": ["r²SCAN and HSE06 on the channel's crystal in our DFT code (8 atoms): 26 s on 16 vCPUs (Intel Xeon).", "melt, quench and vibrations of the glass with PET-MAD, 6 runs (105 atoms): 878 to 936 s each on 4 vCPUs (Intel Xeon).", "r²SCAN relaxation of the glass in our DFT code, 6 runs (105 atoms): 92 to 231 s each on 16 vCPUs (AMD EPYC, Intel Xeon).", "levels of the glass in our DFT code, once with HSE06 and twice with dielectric-dependent PBE0, 6 runs (105 atoms): 227 to 608 s each on 16 vCPUs (AMD EPYC, Intel Xeon).", "melt and quench of the insulator on the channel with PET-MAD, 10 runs (224 atoms): 897 to 1,647 s each on 16 vCPUs (AMD EPYC).", "r²SCAN relaxation of the stack in our DFT code, 10 runs (224 atoms): 97 to 243 s each on 16 vCPUs (AMD EPYC, Intel Xeon)."]}